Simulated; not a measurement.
{"formula": "Li4Al3Si3O12Cl", "space_group": "P-43n", "property": "refractive index and optical absorption", "method": {"name": "r²SCAN by independent particles, moved to HSE06's gap, without excitons, local fields, phonons or spin–orbit coupling", "program": "dft", "known_error": "In our tests on 54 crystals with direct gaps over 1.2 eV, it missed the refractive index measured below the gap by 3% on average, while Abbe numbers were about a quarter too high, and absorption near the edge was often only half the measured."}, "notes": ["The onsets share the error of HSE06's gap. In our tests on 19 crystals other than halides to which it gave over 6 eV, HSE06 missed the measured gap, mostly an edge of absorption, by 0.65 eV on average, and was usually too narrow.", "The remaining notes are on the crystal's structure and ground state.", "The gap in r²SCAN is typically 20 to 30% too narrow, by our tests."], "values": {"refractive_index_at_long_wavelengths": 1.53, "electronic_permittivity": 2.34, "refractive_index_at_589_nm": 1.54, "abbe_number": 70, "onset_of_direct_absorption_at_1_per_μm_eV": 6.98, "onset_above_band_gap_eV": 0.04, "onset_of_direct_absorption_at_10_per_μm_eV": 8.18, "direct_absorption_at_589_nm_per_μm": 0, "efficiency_of_an_ideal_solar_cell_0.5_μm_thick_by_direct_absorption_percent": 0.0}, "structure": {"cell": {"a": 8.425}, "sites": [["Li", "8e", 0.1743, 0.1743, 0.1743], ["Al", "6c", 0.25, 0.5, 0], ["Si", "6d", 0.25, 0, 0.5], ["O", "24i", 0.0927, 0.3683, 0.6433], ["Cl", "2a", 0, 0, 0]], "relaxed_in": "r²SCAN", "starting_structure": "a calculated one from the Materials Project"}, "ground_state": {"method": "r²SCAN", "program": "dft", "energy_above_hull_meV_per_atom": 5, "magnetic_order": "none"}, "notes_on_the_results": {"notes": ["Every transition is moved up by 0.90 eV, which makes the least direct gap 6.94 eV, as in HSE06. That is also its band gap.", "The transition across r²SCAN's least direct gap, at Γ, is allowed: its Kane energy 2|p|²/m is 2.09 eV, as a mean over polarisations. That is summed over the 3 transitions within about 0.03 eV of the lowest.", "Up to 14 eV, the mean ε₂, smoothed, has peaks of 2.6 at 11.4 eV and 3.3 at 13.1 eV."]}, "run_times": {"this_property": ["HSE06 single point with band energies (46 atoms, 3×3×3 k-mesh, bands at 3 k-points): 53 s on 16 vCPUs (AMD EPYC).", "r²SCAN single point with independent-particle optics, 2 runs (46 atoms, 32 k-points): 31 s (1 k-point for the optics, 91 empty bands) and 14 min (140 empty bands) on 4 vCPUs (AMD EPYC).", "Together these used 71 vCPU-minutes."]}}